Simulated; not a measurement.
{"formula": "Rh4Zn2InSn", "space_group": "P4/mmm", "property": "orbital make-up of the electronic states", "method": {"name": "r²SCAN, with Löwdin's projections of the states", "program": "our DFT code", "known_error": "In our tests on 61 crystals, our DFT code and VASP agreed within 0.05 eV on a centre and 1 point on a share nine times in ten, but another choice of orbitals often changes a share by 10 to 60% of itself, and typically moves a centre by 0.1 eV, or by 0.3 for an early metal's d and 0.7 for a metal's p."}, "notes": ["Our DFT code projects the states on free atoms' orbitals, made orthogonal by Löwdin's method, and our own script averages over energy, so counts and shares are approximate.", "A shell's centre is the mean energy of the middle 80% of its filled states, over all its element's atoms, and its marks are the means around their 10% and 90% points. Its count includes its share of the bonds, so a formally empty shell has one too.", "In our tests against measurement (in arXiv:1505.05245 and arXiv:2007.11150), r²SCAN put the d states of Zn and Cd 1.6 to 3.2 eV too high.", "Energies are from the Fermi level, and states are counted down to −12 eV, or −17 for Zn 3d, In 5s, In 5p, Sn 5s and Sn 5p. A shell may have gaps between its marks, so its centre is a mean and needn't be a level. Weight in a distant band can pull a mark far out, and the centre too.", "Densities of states are of both spins, and are converged to about 5%, except beside narrow peaks and in dips. Those at the Fermi level are averaged over about 0.1 eV, so beside a steep edge they take in its tail.", "The rest of the states lies in shells that aren't named, such as most elements' outer s, or in no orbital, as between the atoms. Most metals' empty p shells aren't projected on, so their neighbours' counts and shares take in part of that weight.", "These states are calculated without spin–orbit coupling, which would split In 5p and Sn 5p."], "values": {"filled_shells": {"Rh 4d": {"electrons_per_atom": 8.6, "centre_eV": -2.55, "lower_mark_eV": -4.9, "upper_mark_eV": -1.2}, "Zn 3d": {"electrons_per_atom": 10.0, "centre_eV": -7.4, "lower_mark_eV": -7.6, "upper_mark_eV": -6.8}, "In 5s": {"electrons_per_atom": 1.2, "centre_eV": -6.9, "lower_mark_eV": -8.4, "upper_mark_eV": -3.3}, "In 5p": {"electrons_per_atom": 2.3, "centre_eV": -4.01, "lower_mark_eV": -7.0, "upper_mark_eV": -1.5}, "Sn 5s": {"electrons_per_atom": 1.3, "centre_eV": -8.83, "lower_mark_eV": -10.2, "upper_mark_eV": -4.5}, "Sn 5p": {"electrons_per_atom": 2.7, "centre_eV": -4.53, "lower_mark_eV": -7.2, "upper_mark_eV": -1.8}}, "states_at_the_fermi_level_per_eV_per_atom": 0.16, "mean_states_per_eV_per_atom_in_ranges_from_the_fermi_level": {"−1.5 to 0 eV": 0.68, "−0.3 to 0 eV": 0.2, "0 to 0.3 eV": 0.18, "0 to 1.5 eV": 0.39}, "shares_at_the_fermi_level_percent": {"Rh 4d": 63, "Sn 5p": 11, "In 5p": 9, "In 5s": 2, "Sn 5s": 1, "Zn 3d": 1, "the rest": 14}, "states_at_the_fermi_level_per_eV_per_atom_of_its_element": {"Rh 4d": 0.2, "Zn 3d": 0.006, "In 5s": 0.021, "In 5p": 0.11, "Sn 5s": 0.016, "Sn 5p": 0.14}}, "structure": {"cell": {"a": 4.383, "c": 6.207}, "sites": [["Rh", "4i", 0, 0.5, 0.246], ["Zn", "1a", 0, 0, 0], ["Zn", "1d", 0.5, 0.5, 0.5], ["In", "1b", 0, 0, 0.5], ["Sn", "1c", 0.5, 0.5, 0]], "relaxed_in": "r²SCAN", "starting_structure": "a calculated one from the Open Quantum Materials Database"}, "ground_state": {"method": "r²SCAN", "program": "our DFT code", "energy_above_hull_meV_per_atom": 0, "magnetic_order": "none"}, "notes_on_the_results": {"notes": ["Within 1.5 eV of the Fermi level the density of states, per eV and atom and averaged over about 0.1 eV, is highest (2.07) at the lower end of that range. Within 1.5 eV of the Fermi level it is lowest (0.16) at the Fermi level."]}, "run_times": {"this_property": ["Our DFT code, r²SCAN single point with density of states (8 atoms, 384 k-points, 2,475-point k-mesh for the density of states): 12 s on 16 vCPUs (AMD EPYC)."]}}